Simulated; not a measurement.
{"material": "amorphous BGaO₃ on monolayer MoS₂", "family": "amorphous insulators on monolayer channels", "design": {"channel": "MoS2", "host": "Ga", "guest": "B", "share": 0.5, "nitrogen": 0}, "what": "band alignment of amorphous BGaO₃ and monolayer MoS₂, as the mean of 16 stacks", "method": "A stack is periodic, with one perfect trigonal prismatic sheet of 12 formula units between the two faces of a film of the insulator. The film was melted and quenched alone by the learned potential PET-MAD, with every mass set to 25 u, and four hydrogens on each face, which extra anions balance (two H₂O in an oxide). Restraints kept it within 21 Å, the anions apart, and each hydrogen on an anion near its face. That potential, with D3's dispersion, laid the sheet on the film and set the stack's height. Then r²SCAN+rVV10 relaxed its atoms for up to about eight steps at Γ, and r²SCAN at one other k-point lined up the sheet and the film's middle by the potentials at their atoms. The insulator's edges are medians over 6 cells of the glass alone, which PET-MAD quenched and r²SCAN relaxed. They are from PBE0 with 1/ε∞ of exact exchange, in one snapshot of PET-MAD's zero-point and 300 K vibrations. The sheet is cut from the 2H crystal, as r²SCAN+rVV10 relaxes that. Its edges are the free sheet's in HSE06, each moved as spin–orbit coupling moves r²SCAN's. The code is our DFT code, but for the crystal, the spin–orbit shifts and the glass's ε∞, which are VASP's. The optical permittivity is from r²SCAN in VASP.", "check_against_measurements": {"summary": "This method failed its check, against 20 barriers for holes by photoemission on MoS₂ and WS₂ of one or more layers. A change of insulator was 1.31 eV off (root mean square), where 0.5 was allowed and predicting no change gives 1.28. The values were 1.0 eV off, and the worst, one each of TiO₂ and ZnO, 2.5 eV. Three changes of channel on silica were 0.95 eV off, against 0.57. Six conduction edges by internal photoemission were from 0.4 eV too low to 1.4 eV too high. These figures are from before hydrogen was tethered to the anions in the melt. The channel's gap, which the barrier for electrons subtracts, is unchecked, as are the density, the permittivity and the bonds.", "properties": {}}, "caveats": ["The barriers rest on the dipoles of the film's faces, which the potential and the assumed amount of hydrogen set, and the standard errors leave that out. The potential feels no long-range field, and nothing keeps a film unpolarised. So a stack's barriers are for the film's middle, between faces whose own can differ by 2 eV. An insulator that is grown on a sheet may meet it quite differently, and its screening of the sheet's gap isn't included.", "A stack has a gap if r²SCAN gives it over 0.3 eV at its one k-point. The others are averaged in, and the mean is unsound if they are the majority.", "By our own rule, a cell is partly crystallised if its cations' strongest Bragg peak is over half a perfect crystal's. Glassy ones have 0.15 to 0.4 of it, and some lie between.", "The hybrid's gaps of these glasses can miss those of real films by about 2 eV either way. Silica's is 9.9 eV against a measured 8.9 (Afanas'ev and Stesmans, 2000).", "The quick quench leaves defects in some films, such as molecules of water, or silicon with under four anions."], "percent_of_stacks_with_a_gap": 100.0, "channel_gap_ev": 2.088, "values": {"electron_barrier_ev": 1.226, "hole_barrier_ev": 3.627, "insulator_gap_ev": 6.941, "density_g_cm3": 3.214, "optical_permittivity": 2.54}, "standard_errors_of_sampling": {"electron_barrier_ev": 0.166, "hole_barrier_ev": 0.147, "insulator_gap_ev": 0.172, "density_g_cm3": 0.044, "optical_permittivity": 0.034}, "standard_deviation_between_stacks_ev": 0.46, "with_the_glass_edges_from": {"r2scan": {"electron_barrier_ev": 0.189, "hole_barrier_ev": 1.575}, "hse06": {"electron_barrier_ev": 0.565, "hole_barrier_ev": 2.398}, "dielectric_dependent_pbe0_at_rest": {"electron_barrier_ev": 1.422, "hole_barrier_ev": 3.784}}, "partly_crystallised_but_counted_with_the_rest": {"stacks": "0 of 16", "cells_of_the_glass": "0 of 6"}, "estimate_for_four_sheets": {"how": "No such stack was calculated. Four free sheets' edges are placed by the potentials at their outermost sheet's atoms, in the monolayer's line-up. They are from a 6×6 k-mesh, which can widen the gap by about 0.1 eV.", "electron_barrier_ev": 1.234, "hole_barrier_ev": 4.167, "channel_gap_ev": 1.541}, "definitions": "The barrier for holes is the channel's valence edge less the insulator's, and that for electrons is the insulator's conduction edge less the channel's. By our own rule, the glass's valence edge passes over one filled level for every 20 anions, which in oxides usually puts it 0.2 to 0.7 eV under the highest, and with nitrogen can put it further. Its conduction edge passes over up to as many empty levels that are spread over fewer than ten atoms.", "run_times": ["r²SCAN and HSE06 on the channel in our DFT code, 2 runs (3 to 12 atoms): 8 to 30 s each on 16 vCPUs (AMD EPYC, Intel Xeon).", "melt, quench and vibrations of the glass with PET-MAD, 6 runs (125 atoms): 2,624 to 2,868 s each on 4 vCPUs (AMD EPYC).", "r²SCAN relaxation of the glass in our DFT code, 6 runs (125 atoms): 252 to 735 s each on 16 vCPUs (AMD EPYC).", "levels of the glass in our DFT code, once with HSE06 and twice with dielectric-dependent PBE0, 6 runs (125 atoms): 274 to 539 s each on 16 vCPUs (AMD EPYC, Intel Xeon).", "melt and quench of the film with PET-MAD, 16 runs (152 atoms): 1,190 to 2,886 s each on 4 vCPUs (AMD EPYC, Intel Xeon).", "relaxation of the sheet on the film with PET-MAD and D3, 16 runs (188 atoms): 301 to 707 s each on 4 vCPUs (AMD EPYC, Intel Xeon).", "r²SCAN+rVV10 relaxation of the stack in our DFT code, 16 runs (188 atoms): 65 to 284 s each on 16 vCPUs (AMD EPYC, Intel Xeon)."]}